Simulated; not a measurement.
{"formula": "TlAgCaF6", "space_group": "P4_2nm", "property": "orbital make-up of the electronic states", "method": {"name": "r²SCAN, with Löwdin's projections of the states", "program": "our DFT code", "known_error": "In our tests on 61 crystals, our DFT code and VASP agreed within 0.05 eV on a centre and 1 point on a share nine times in ten, but another choice of orbitals often changes a share by 10 to 60% of itself, and typically moves a centre by 0.1 eV, or by 0.3 for an early metal's d and 0.7 for a metal's p."}, "notes": ["Our DFT code projects the states on free atoms' orbitals, made orthogonal by Löwdin's method, and our own script averages over energy, so counts and shares are approximate.", "A shell's centre is the mean energy of the middle 80% of its filled states, over all its element's atoms, and its marks are the means around their 10% and 90% points. Its count includes its share of the bonds, so a formally empty shell has one too.", "What a shell has below the lowest energy that is counted, as in the 2s bands of N, O and F, is left out, so its count can be short.", "Energies are from the valence-band top, and states are counted down to −12 eV, or −17 for Tl 6s. A shell may have gaps between its marks, so its centre is a mean and needn't be a level. Weight in a distant band can pull a mark far out, and the centre too.", "The shares of the highest filled and the lowest empty state are means over any states that are degenerate with them. Those within 0.3 eV can differ, since a flatter band nearby can outweigh that state.", "The empty d shell of Ca is projected on for the shares, and not for the counts.", "The d shell of Ca is wide enough to take in part of the neighbours' states, so its weight in the filled states can be too high.", "These states are calculated without spin–orbit coupling, which would split Tl 6p.", "The remaining notes are on the crystal's structure and ground state.", "r²SCAN puts Cu's and Ag's filled d levels too high, so such a compound's gap is typically 1 to 2 eV too narrow, and can close."], "caution": "Some of these results are doubtful; see the notes after them.", "values": {"filled_shells": {"Tl 6s": {"electrons_per_atom": 0.6, "centre_eV": -6.9, "lower_mark_eV": -7.0, "upper_mark_eV": -5.7}, "Tl 6p": {"electrons_per_atom": 0.5, "centre_eV": -4.83, "lower_mark_eV": -5.2, "upper_mark_eV": -3.7}, "Ag 4d": {"electrons_per_atom": 9.9, "centre_eV": -0.75, "lower_mark_eV": -2.4, "upper_mark_eV": -0.1}, "F 2p": {"electrons_per_atom": 5.7, "centre_eV": -3.9, "lower_mark_eV": -5.4, "upper_mark_eV": -3.1}}, "shares_within_0.3_eV_of_the_valence_band_top_percent": {"Ag 4d": 81, "F 2p": 16, "Tl 6s": 1, "the rest": 2}, "shares_within_0.3_eV_of_the_conduction_band_bottom_percent": {"Tl 6s": 38, "F 2p": 20, "Tl 6p": 1, "the rest": 41}, "shares_of_the_highest_filled_state_percent": {"Ag 4d": 79, "F 2p": 19, "the rest": 1}, "shares_of_the_lowest_empty_state_percent": {"Tl 6s": 36, "F 2p": 17, "the rest": 47}}, "structure": {"cell": {"a": 5.243, "c": 10.767}, "sites": [["Tl", "2a", 0, 0, 0], ["Ag", "2a", 0, 0, 0.3338], ["Ca", "2a", 0, 0, 0.6662], ["F", "4c", 0.181, 0.181, 0.839], ["F", "4c", 0.1987, 0.1987, 0.1491], ["F", "4c", 0.2081, 0.2081, 0.5129]], "relaxed_in": "r²SCAN", "starting_structure": "a calculated one from the Alexandria database"}, "ground_state": {"method": "r²SCAN", "program": "our DFT code", "energy_above_hull_meV_per_atom": 49, "magnetic_order": "none"}, "notes_on_the_results": {"notes": ["The rest of the states lies in shells that aren't named, such as most elements' outer s, or in no orbital, as between the atoms. At the conduction-band bottom it is so large that the named shells are a poor description. Most metals' empty p shells aren't projected on, so their neighbours' counts and shares take in part of that weight."]}, "run_times": {"this_property": ["Our DFT code, r²SCAN single point with density of states, 2 runs (18 atoms, 75 k-points, 726-point k-mesh for the density of states): 29 to 53 s each on 16 vCPUs (Intel Xeon).", "Of these, the runs added for the analysis of the shells (methods run: r²SCAN) used 14 vCPU-minutes.", "Of these, the runs added for the analysis of the band edges (methods run: r²SCAN) used 7.7 vCPU-minutes.", "A calculation may also rest on runs that weren't added for it."]}}